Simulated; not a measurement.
{"formula": "La7PCl12", "space_group": "R-3", "property": "Bader charges", "method": {"name": "r²SCAN+rVV10, with Bader's analysis of the density", "program": "our DFT code", "known_error": "In our tests on over 100 crystals, our DFT code's and VASP's mean charges of an element differed by 0.01 e in the median, and by about 0.3 e at most, in perchlorates, where our DFT code's match a calculation with all the electrons."}, "notes": ["Sites are numbered by element in the order of the structure's list, and are given only where an element's atoms differ by 0.05 e or more.", "A Bader charge is not an oxidation state: in a salt it's usually smaller, and in an alloy it also counts how the atoms share the space.", "Our own script averages the atoms' charges, and gives any maximum of the density on a bond between two like atoms of a non-metal or metalloid to those atoms."], "caution": "The crystal's structure or ground state is in some doubt; see the notes after the results.", "values": {"mean_charges_e": {"La": 1.68, "P": -2.29, "Cl": -0.79}, "charges_of_unlike_sites_e": {"La1": 1.91, "La2": 1.64}, "mean_basin_volumes_Å3": {"La": 23.3, "P": 29.9, "Cl": 34.7}}, "structure": {"cell": {"a": 14.693, "c": 10.049}, "sites": [["La", "3a", 0, 0, 0], ["La", "18f", 0.0443, 0.1721, 0.343], ["P", "3b", 0, 0, 0.5], ["Cl", "18f", 0.0227, 0.5852, 0.165], ["Cl", "18f", 0.0458, 0.1778, 0.8398]], "relaxed_in": "r²SCAN+rVV10", "starting_structure": "a calculated one from the Alexandria database"}, "ground_state": {"method": "r²SCAN+rVV10", "program": "our DFT code", "energy_above_hull_meV_per_atom": 54, "magnetic_order": "none"}, "notes_on_the_results": {"notes": ["The basins leave out 3% of the cell, where the density is under 0.001 electrons per bohr³.", "The remaining notes are on the crystal's structure and ground state.", "In r²SCAN+rVV10, a gap as narrow as this crystal's is often half the real one, or less."]}, "run_times": {"this_property": ["Our DFT code, r²SCAN+rVV10 single point with Bader charges (20 atoms, 4×4×4 k-mesh): 17 s on 16 vCPUs (Intel Xeon)."]}}